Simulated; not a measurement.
{"material": "In₀.₀₆₂₅Al₀.₉₃₇₅N/Al₀.₈₇₅Ga₀.₁₂₅N on AlN(0001)", "family": "junctions of wurtzite nitrides and oxides", "design": {"substrate": "AlN", "face": "0001", "first": "In0.0625Al0.9375N", "second": "Al0.875Ga0.125N"}, "junction": "In₀.₀₆₂₅Al₀.₉₃₇₅N/Al₀.₈₇₅Ga₀.₁₂₅N on AlN(0001)", "substrate": "AlN", "face": "0001", "method": "VASP. Each layer is strained to the substrate's lattice and relaxed in r²SCAN+rVV10. Its band edges are HSE06's, plus the shift that spin–orbit coupling gives the valence edge in r²SCAN. A superlattice of the two, relaxed in r²SCAN, lines them up. An alloy's conduction edge is the centre of its lowest unfolded valley.", "check_against_measurements": {"summary": "Against ten measured wurtzite junctions, all with GaN or ZnO as one side, changes in the barrier for holes were worse than predicting none. That comes from ScAlN on GaN, which missed a second-hand value (Jin et al., 2020, as quoted by Lonergan et al., 2026) by 0.79 eV. Our DFT code gives the same barrier within 0.01, and the cause is unchecked. Scandium was left out of these rules after that was seen. The other nine missed by 0.07 on average, where their measured barriers average only 0.11 and none is over 0.25, so they miss the bar too. Of four barriers for electrons, two came out at about half the measured value, and one at over twice it. Larger barriers are unchecked, and the gaps weren't scored.", "properties": {"barrier for electrons": {"bar": "missed, with only four measured junctions against the six needed, which were 0.18 eV off on barriers that average 0.33", "least_change_taken_as_resolved": "0.35 eV"}, "barrier for holes": {"bar": "missed, with an error in a change of 0.25 eV, or 0.09 without one junction with scandium, where predicting no change has 0.17 and the bar is half of that", "least_change_taken_as_resolved": "0.35 eV"}}, "failed": {"barrier for holes, counting one junction with scandium, which was then left out of the family": "an error in a change of 0.25 eV, against a bar of 0.09 and 0.17 for predicting no change"}}, "limits": "The atoms are at rest and the interfaces abrupt. Each layer is taken as coherent and uniform, whether or not it could be grown so. This method's gaps are mostly too small, by up to about 0.3 eV in cubic III–V compounds, 0.5 in cubic II–VI ones and 0.9 in ZnO, so it can close a narrow gap that is really open. On this polar face the layers' polarisation gives them fields. The barriers are the steps at the interfaces, without those. An alloy's small cell can split its top valence bands without any strain, which lifts its valence edge. The small cell also mixes the valleys, so the conduction edge can lie 0.3 eV above the cell's lowest level, and is then uncertain by about 0.1. The line-up is the mean over two cuts of the alloy's cell, of which the first is shown.", "definition": "A barrier is the step in energy that a carrier meets in passing from the first layer into the second, as the mean of the superlattice's two interfaces. For electrons it is the second layer's conduction edge less the first's, and for holes the first layer's valence edge less the second's.", "barriers_eV": {"HSE06": {"electrons": 0.217, "holes": 0.122}, "HSE06 with spin–orbit coupling": {"electrons": 0.217, "holes": 0.136}}, "alignment_as_calculated": "of type I, with both carriers in the first layer, though its smaller barrier is near enough to zero for the method's error to change the type", "fields_along_0001_in_the_superlattices_layers_MV_per_cm": [-1.0, 0.6], "first_layer": {"material": "In0.0625Al0.9375N", "cell": "one special quasirandom structure of 32 atoms", "unstrained_a_by_Vegards_law_A": 3.129, "mean_strain_in_plane_percent": -0.86, "strain_along_growth_axis_percent": 0.61, "mean_tensile_stress_in_plane_GPa": -4.1, "mean_bond_lengths_A": {"Al–N": 1.887, "In–N": 2.075}, "band_gap_eV": {"HSE06": 4.989, "HSE06 with spin–orbit coupling": 4.974}, "HSE06_valleys_above_conduction_edge_eV": {"Γ": [0.0], "U": [0.98, 0.98, 0.98], "K": [1.11], "M": [1.83, 1.83, 1.83]}, "r2SCAN_splitting_of_top_two_valence_bands_by_strain_and_the_cells_low_symmetry_eV": 0.031, "structure_before_relaxing": {"cell_A": [[6.204, 0.0, 0.0], [-3.102, 5.373, 0.0], [0.0, 0.0, 10.086]], "symbols": ["In", "N", "Al", "N", "Al", "N", "Al", "N", "Al", "N", "Al", "N", "Al", "N", "Al", "N", "Al", "N", "Al", "N", "Al", "N", "Al", "N", "Al", "N", "Al", "N", "Al", "N", "Al", "N"], "positions_A": [[-0.0, 1.791, 1.261], [-0.0, 1.791, 3.152], [1.551, 0.895, 3.782], [1.551, 0.895, 0.63], [-0.0, 1.791, 6.304], [-0.0, 1.791, 8.195], [1.551, 0.895, 8.826], [1.551, 0.895, 5.674], [-1.551, 4.477, 1.261], [-1.551, 4.477, 3.152], [-0.0, 3.582, 3.782], [-0.0, 3.582, 0.63], [-1.551, 4.477, 6.304], [-1.551, 4.477, 8.195], [-0.0, 3.582, 8.826], [-0.0, 3.582, 5.674], [3.102, 1.791, 1.261], [3.102, 1.791, 3.152], [4.653, 0.895, 3.782], [4.653, 0.895, 0.63], [3.102, 1.791, 6.304], [3.102, 1.791, 8.195], [4.653, 0.895, 8.826], [4.653, 0.895, 5.674], [1.551, 4.477, 1.261], [1.551, 4.477, 3.152], [3.102, 3.582, 3.782], [3.102, 3.582, 0.63], [1.551, 4.477, 6.304], [1.551, 4.477, 8.195], [3.102, 3.582, 8.826], [3.102, 3.582, 5.674]]}, "structure_after_relaxing": {"cell_A": [[6.204, 0.0, 0.0], [-3.102, 5.373, 0.0], [0.0, 0.0, 10.095]], "symbols": ["In", "N", "Al", "N", "Al", "N", "Al", "N", "Al", "N", "Al", "N", "Al", "N", "Al", "N", "Al", "N", "Al", "N", "Al", "N", "Al", "N", "Al", "N", "Al", "N", "Al", "N", "Al", "N"], "positions_A": [[-0.0, 1.791, 1.289], [-0.0, 1.791, 3.398], [1.572, 0.883, 3.831], [1.671, 0.826, 0.558], [0.0, 1.791, 6.292], [-0.0, 1.791, 8.209], [1.566, 0.887, 8.778], [1.564, 0.888, 5.72], [-1.54, 4.483, 1.237], [-1.545, 4.481, 3.16], [0.0, 3.606, 3.831], [0.0, 3.721, 0.558], [-1.559, 4.473, 6.305], [-1.564, 4.47, 8.189], [0.0, 3.599, 8.778], [-0.0, 3.597, 5.72], [3.102, 1.779, 1.237], [3.102, 1.784, 3.16], [4.632, 0.883, 3.831], [4.533, 0.826, 0.558], [3.102, 1.801, 6.305], [3.102, 1.806, 8.189], [4.638, 0.887, 8.778], [4.64, 0.888, 5.72], [1.54, 4.483, 1.237], [1.545, 4.481, 3.16], [3.102, 3.582, 3.762], [3.102, 3.582, 0.648], [1.559, 4.473, 6.305], [1.564, 4.47, 8.189], [3.102, 3.582, 8.821], [3.102, 3.582, 5.666]]}}, "second_layer": {"material": "Al0.875Ga0.125N", "cell": "one special quasirandom structure of 32 atoms", "unstrained_a_by_Vegards_law_A": 3.112, "mean_strain_in_plane_percent": -0.32, "strain_along_growth_axis_percent": 0.25, "mean_tensile_stress_in_plane_GPa": -1.5, "mean_bond_lengths_A": {"Al–N": 1.886, "Ga–N": 1.937}, "band_gap_eV": {"HSE06": 5.328, "HSE06 with spin–orbit coupling": 5.327}, "HSE06_valleys_above_conduction_edge_eV": {"Γ": [0.0], "U": [0.86, 0.86, 0.86], "K": [1.01], "M": [1.7, 1.74, 1.7]}, "r2SCAN_splitting_of_top_two_valence_bands_by_strain_and_the_cells_low_symmetry_eV": 0.08, "structure_before_relaxing": {"cell_A": [[6.204, 0.0, 0.0], [-3.102, 5.373, 0.0], [0.0, 0.0, 10.011]], "symbols": ["Al", "N", "Al", "N", "Al", "N", "Al", "N", "Al", "N", "Al", "N", "Al", "N", "Al", "N", "Al", "N", "Al", "N", "Al", "N", "Ga", "N", "Al", "N", "Al", "N", "Ga", "N", "Al", "N"], "positions_A": [[-0.0, 1.791, 1.251], [-0.0, 1.791, 3.129], [1.551, 0.895, 3.754], [1.551, 0.895, 0.626], [-0.0, 1.791, 6.257], [-0.0, 1.791, 8.134], [1.551, 0.895, 8.76], [1.551, 0.895, 5.631], [-1.551, 4.477, 1.251], [-1.551, 4.477, 3.129], [-0.0, 3.582, 3.754], [-0.0, 3.582, 0.626], [-1.551, 4.477, 6.257], [-1.551, 4.477, 8.134], [-0.0, 3.582, 8.76], [-0.0, 3.582, 5.631], [3.102, 1.791, 1.251], [3.102, 1.791, 3.129], [4.653, 0.895, 3.754], [4.653, 0.895, 0.626], [3.102, 1.791, 6.257], [3.102, 1.791, 8.134], [4.653, 0.895, 8.76], [4.653, 0.895, 5.631], [1.551, 4.477, 1.251], [1.551, 4.477, 3.129], [3.102, 3.582, 3.754], [3.102, 3.582, 0.626], [1.551, 4.477, 6.257], [1.551, 4.477, 8.134], [3.102, 3.582, 8.76], [3.102, 3.582, 5.631]]}, "structure_after_relaxing": {"cell_A": [[6.204, 0.0, 0.0], [-3.102, 5.373, 0.0], [0.0, 0.0, 10.017]], "symbols": ["Al", "N", "Al", "N", "Al", "N", "Al", "N", "Al", "N", "Al", "N", "Al", "N", "Al", "N", "Al", "N", "Al", "N", "Al", "N", "Ga", "N", "Al", "N", "Al", "N", "Ga", "N", "Al", "N"], "positions_A": [[0.008, 1.793, 1.251], [0.006, 1.791, 3.143], [1.551, 0.893, 3.743], [1.551, 0.896, 0.635], [0.003, 1.792, 6.236], [0.034, 1.812, 8.132], [1.551, 0.895, 8.751], [1.551, 0.892, 5.644], [-1.551, 4.479, 1.239], [-1.551, 4.481, 3.133], [-0.004, 3.581, 3.732], [-0.002, 3.58, 0.645], [-1.551, 4.478, 6.247], [-1.551, 4.477, 8.154], [-0.007, 3.579, 8.763], [-0.037, 3.564, 5.622], [3.094, 1.793, 1.251], [3.096, 1.791, 3.143], [4.653, 0.898, 3.729], [4.653, 0.898, 0.707], [3.099, 1.792, 6.236], [3.068, 1.812, 8.132], [4.653, 0.904, 8.773], [4.653, 0.935, 5.626], [1.551, 4.47, 1.249], [1.551, 4.474, 3.148], [3.106, 3.581, 3.732], [3.104, 3.58, 0.645], [1.551, 4.475, 6.242], [1.551, 4.44, 8.191], [3.109, 3.579, 8.763], [3.139, 3.564, 5.622]]}}, "superlattice_before_relaxing": {"cell_A": [[6.204, 0.0, 0.0], [-3.102, 5.373, 0.0], [0.0, 0.0, 30.169]], "symbols": ["In", "N", "Al", "N", "Al", "N", "Al", "N", "Al", "N", "Al", "N", "Al", "N", "Al", "N", "Al", "N", "Al", "N", "Al", "N", "Al", "N", "Al", "N", "Al", "N", "Al", "N", "Al", "N", "In", "N", "Al", "N", "Al", "N", "Al", "N", "Al", "N", "Al", "N", "Al", "N", "Al", "N", "Al", "N", "Al", "N", "Al", "N", "Al", "N", "Al", "N", "Al", "N", "Al", "N", "Al", "N", "Al", "N", "Al", "N", "Al", "N", "Ga", "N", "Al", "N", "Al", "N", "Ga", "N", "Al", "N", "Al", "N", "Al", "N", "Al", "N", "Al", "N", "Al", "N", "Al", "N", "Al", "N", "Al", "N"], "positions_A": [[-0.0, 1.791, 1.289], [-0.0, 1.791, 3.398], [1.572, 0.883, 3.831], [1.671, 0.826, 0.558], [-0.0, 1.791, 6.292], [-0.0, 1.791, 8.209], [1.566, 0.887, 8.778], [1.564, 0.888, 5.72], [-1.54, 4.483, 1.237], [-1.545, 4.481, 3.16], [-0.0, 3.606, 3.831], [-0.0, 3.721, 0.558], [-1.559, 4.473, 6.305], [-1.564, 4.47, 8.189], [-0.0, 3.599, 8.778], [0.0, 3.597, 5.72], [3.102, 1.779, 1.237], [3.102, 1.784, 3.16], [4.632, 0.883, 3.831], [4.533, 0.826, 0.558], [3.102, 1.801, 6.305], [3.102, 1.806, 8.189], [4.638, 0.887, 8.778], [4.64, 0.888, 5.72], [1.54, 4.483, 1.237], [1.545, 4.481, 3.16], [3.102, 3.582, 3.762], [3.102, 3.582, 0.648], [1.559, 4.473, 6.305], [1.564, 4.47, 8.189], [3.102, 3.582, 8.821], [3.102, 3.582, 5.666], [-0.0, 1.791, 11.384], [-0.0, 1.791, 13.493], [1.572, 0.883, 13.926], [1.671, 0.826, 10.653], [-1.54, 4.483, 11.332], [-1.545, 4.481, 13.255], [-0.0, 3.606, 13.926], [-0.0, 3.721, 10.653], [3.102, 1.779, 11.332], [3.102, 1.784, 13.255], [4.632, 0.883, 13.926], [4.533, 0.826, 10.653], [1.54, 4.483, 11.332], [1.545, 4.481, 13.255], [3.102, 3.582, 13.857], [3.102, 3.582, 10.743], [0.008, 1.793, 16.394], [0.006, 1.791, 18.286], [1.551, 0.893, 18.886], [1.551, 0.896, 15.777], [0.003, 1.792, 21.379], [0.034, 1.812, 23.274], [1.551, 0.895, 23.894], [1.551, 0.892, 20.786], [-1.551, 4.479, 16.381], [-1.551, 4.481, 18.276], [-0.004, 3.581, 18.875], [-0.002, 3.58, 15.787], [-1.551, 4.478, 21.39], [-1.551, 4.477, 23.297], [-0.007, 3.579, 23.906], [-0.037, 3.564, 20.764], [3.094, 1.793, 16.394], [3.096, 1.791, 18.286], [4.653, 0.898, 18.872], [4.653, 0.898, 15.849], [3.099, 1.792, 21.379], [3.068, 1.812, 23.274], [4.653, 0.904, 23.915], [4.653, 0.935, 20.768], [1.551, 4.47, 16.391], [1.551, 4.474, 18.29], [3.106, 3.581, 18.875], [3.104, 3.58, 15.787], [1.551, 4.475, 21.385], [1.551, 4.44, 23.334], [3.109, 3.579, 23.906], [3.139, 3.564, 20.764], [0.008, 1.793, 26.411], [0.006, 1.791, 28.303], [1.551, 0.893, 28.903], [1.551, 0.896, 25.795], [-1.551, 4.479, 26.399], [-1.551, 4.481, 28.293], [-0.004, 3.581, 28.892], [-0.002, 3.58, 25.805], [3.094, 1.793, 26.411], [3.096, 1.791, 28.303], [4.653, 0.898, 28.889], [4.653, 0.898, 25.866], [1.551, 4.47, 26.409], [1.551, 4.474, 28.307], [3.106, 3.581, 28.892], [3.104, 3.58, 25.805]]}, "superlattice_after_relaxing": {"cell_A": [[6.204, 0.0, 0.0], [-3.102, 5.373, 0.0], [0.0, 0.0, 30.169]], "symbols": ["In", "N", "Al", "N", "Al", "N", "Al", "N", "Al", "N", "Al", "N", "Al", "N", "Al", "N", "Al", "N", "Al", "N", "Al", "N", "Al", "N", "Al", "N", "Al", "N", "Al", "N", "Al", "N", "In", "N", "Al", "N", "Al", "N", "Al", "N", "Al", "N", "Al", "N", "Al", "N", "Al", "N", "Al", "N", "Al", "N", "Al", "N", "Al", "N", "Al", "N", "Al", "N", "Al", "N", "Al", "N", "Al", "N", "Al", "N", "Al", "N", "Ga", "N", "Al", "N", "Al", "N", "Ga", "N", "Al", "N", "Al", "N", "Al", "N", "Al", "N", "Al", "N", "Al", "N", "Al", "N", "Al", "N", "Al", "N"], "positions_A": [[-0.002, 1.79, 1.301], [-0.0, 1.791, 3.411], [1.572, 0.883, 3.842], [1.671, 0.824, 0.579], [0.0, 1.791, 6.3], [0.0, 1.791, 8.218], [1.566, 0.887, 8.785], [1.564, 0.888, 5.731], [-1.542, 4.482, 1.253], [-1.545, 4.48, 3.175], [0.0, 3.606, 3.842], [-0.001, 3.721, 0.577], [-1.559, 4.472, 6.314], [-1.564, 4.47, 8.197], [0.0, 3.599, 8.784], [0.0, 3.597, 5.731], [3.102, 1.779, 1.25], [3.102, 1.784, 3.173], [4.632, 0.883, 3.842], [4.531, 0.825, 0.572], [3.102, 1.8, 6.314], [3.102, 1.806, 8.197], [4.638, 0.887, 8.784], [4.64, 0.888, 5.731], [1.541, 4.483, 1.25], [1.545, 4.481, 3.173], [3.102, 3.581, 3.774], [3.102, 3.582, 0.66], [1.559, 4.473, 6.314], [1.564, 4.47, 8.197], [3.102, 3.582, 8.827], [3.102, 3.582, 5.678], [0.001, 1.792, 11.385], [-0.001, 1.791, 13.495], [1.573, 0.883, 13.923], [1.672, 0.826, 10.66], [-1.541, 4.483, 11.336], [-1.546, 4.48, 13.258], [0.0, 3.607, 13.925], [0.0, 3.722, 10.659], [3.103, 1.779, 11.335], [3.102, 1.785, 13.258], [4.631, 0.882, 13.924], [4.533, 0.826, 10.659], [1.541, 4.484, 11.335], [1.546, 4.48, 13.258], [3.102, 3.582, 13.862], [3.102, 3.582, 10.748], [0.001, 1.79, 16.366], [0.002, 1.789, 18.267], [1.548, 0.896, 18.875], [1.566, 0.887, 15.806], [0.004, 1.793, 21.371], [0.035, 1.812, 23.264], [1.55, 0.896, 23.886], [1.55, 0.894, 20.774], [-1.554, 4.477, 16.397], [-1.555, 4.478, 18.281], [-0.004, 3.578, 18.866], [0.001, 3.599, 15.81], [-1.549, 4.479, 21.38], [-1.549, 4.478, 23.285], [-0.007, 3.578, 23.899], [-0.037, 3.563, 20.754], [3.101, 1.794, 16.398], [3.1, 1.794, 18.285], [4.655, 0.9, 18.87], [4.638, 0.887, 15.81], [3.099, 1.791, 21.371], [3.068, 1.81, 23.264], [4.655, 0.906, 23.906], [4.654, 0.935, 20.763], [1.555, 4.476, 16.402], [1.555, 4.476, 18.292], [3.106, 3.581, 18.881], [3.101, 3.582, 15.772], [1.549, 4.475, 21.381], [1.549, 4.44, 23.327], [3.11, 3.579, 23.889], [3.138, 3.564, 20.765], [0.007, 1.794, 26.415], [0.003, 1.792, 28.317], [1.568, 0.884, 28.876], [1.549, 0.897, 25.788], [-1.556, 4.475, 26.384], [-1.56, 4.473, 28.273], [-0.001, 3.602, 28.873], [-0.003, 3.577, 25.796], [3.095, 1.799, 26.394], [3.097, 1.802, 28.28], [4.635, 0.885, 28.865], [4.655, 0.899, 25.857], [1.556, 4.466, 26.388], [1.56, 4.468, 28.276], [3.102, 3.582, 28.901], [3.105, 3.579, 25.779]]}, "run_times": ["r²SCAN+rVV10 relaxation of a strained layer in VASP, 2 runs (32 atoms): 736 to 1,158 s each on 16 vCPUs (AMD EPYC, Intel Xeon).", "r²SCAN and HSE06 levels of a strained layer in VASP, 2 runs (32 atoms): 778 to 827 s each on 16 vCPUs (AMD EPYC, Intel Xeon).", "r²SCAN levels of a strained layer, without and with spin–orbit coupling, in VASP, 2 runs (32 atoms): 345 to 411 s each on 16 vCPUs (Intel Xeon).", "r²SCAN relaxation of the superlattice in VASP, 2 runs (96 atoms): 968 to 1,028 s each on 60 vCPUs (AMD EPYC)."]}